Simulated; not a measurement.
{"formula": "C8H4Cl12CuN6", "space_group": "P-1", "property": "Bader charges", "method": {"name": "r²SCAN+rVV10, with Bader's analysis of the density", "program": "our DFT code", "known_error": "In our tests on over 100 crystals, our DFT code's and VASP's mean charges of an element differed by 0.01 e in the median, and by about 0.3 e at most, in perchlorates, where our DFT code's match a calculation with all the electrons."}, "notes": ["Sites are numbered by element in the order of the structure's list, and are given only where an element's atoms differ by 0.05 e or more.", "A Bader charge is not an oxidation state: in a salt it's usually smaller, and in an alloy it also counts how the atoms share the space.", "Our own script averages the atoms' charges, and gives any maximum of the density on a bond between two like atoms of a non-metal or metalloid to those atoms.", "The remaining notes are on the crystal's structure and ground state.", "Without a U, the gap in r²SCAN+rVV10 of a compound with moments on an open d shell can be several times too narrow.", "r²SCAN+rVV10 can choose the wrong magnetic order, or give one to a crystal that really has none."], "caution": "The crystal's structure or ground state is in some doubt; see the notes after the results.", "structure": {"cell": {"a": 5.884, "b": 8.946, "c": 10.676, "alpha": 98.54, "beta": 99.18, "gamma": 103.54}, "sites": [["Cu", "1a", 0, 0, 0], ["C", "2i", 0.1482, 0.7469, 0.6576], ["C", "2i", 0.17, 0.8743, 0.7777], ["C", "2i", 0.3979, 0.1205, 0.8825], ["C", "2i", 0.4095, 0.7383, 0.1369], ["N", "2i", 0.0217, 0.8505, 0.8551], ["N", "2i", 0.3038, 0.1322, 0.9846], ["N", "2i", 0.3425, 0.0021, 0.7828], ["H", "2i", 0.0935, 0.2582, 0.1689], ["H", "2i", 0.3833, 0.2331, 0.0501], ["Cl", "2i", 0.028, 0.8154, 0.5206], ["Cl", "2i", 0.0456, 0.4365, 0.3362], ["Cl", "2i", 0.1776, 0.7992, 0.1997], ["Cl", "2i", 0.2821, 0.5985, -0.0088], ["Cl", "2i", 0.4337, 0.7187, 0.6451], ["Cl", "2i", 0.441, 0.352, 0.7486]], "relaxed_in": "r²SCAN+rVV10", "starting_structure": "a measured one from the Crystallography Open Database"}, "values": {"mean_charges_e": {"Cu": 1.11, "C": 0.87, "N": -1.29, "H": 0.42, "Cl": -0.16}, "charges_of_unlike_sites_e": {"C1": 0.38, "C2": 1.36, "C3": 1.36, "C4": 0.38, "N1": -1.27, "N2": -1.27, "N3": -1.33}, "mean_basin_volumes_Å3": {"Cu": 11.4, "C": 5.9, "N": 15.0, "H": 3.9, "Cl": 28.8}}, "ground_state": {"method": "r²SCAN+rVV10", "program": "our DFT code", "energy_above_hull_meV_per_atom": 197, "magnetic_order": "ferromagnetic", "kind_of_order_is_decided_in_this_method": false}, "notes_on_the_results": {"notes": ["The basins leave out 4% of the cell, where the density is under 0.001 electrons per bohr³.", "The remaining notes are on the crystal's structure and ground state.", "The magnetic order is undecided, since the lowest states are too close to rank with confidence."]}, "run_times": {"this_property": ["Our DFT code, r²SCAN+rVV10 single point with Bader charges (31 atoms, 84 k-points, spin-polarised): 1.7 min on 16 vCPUs (AMD EPYC)."]}}